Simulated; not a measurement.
{"subject": "Diffusion of one Co adatom on bare α-quartz SiO₂(0001), closed by siloxane bridges", "series": ["Adatoms on bare α-quartz SiO₂(0001), closed by siloxane bridges, in which the adatom changes", "Co adatoms on bare faces of compounds and semiconductors, in which the substrate changes"], "substrate": "The cell has H₁₄O₇₇Si₃₅ and one adatom, in 12.88 × 12.88 Å at 120°, and is 23.4 Å high. The slab was cut from the bulk crystal, with five planes of Si. Its lowest layers are held at the bulk's places, and their cut bonds are capped with OH. Its top was annealed with the learned potential PET-MAD-S 1.6, and r²SCAN+rVV10 then chose among several forms. Its lattice constants are r²SCAN+rVV10's. Its highest filled level lies at its back. The clean slab was relaxed in each semilocal method, also from one random shake, which found nothing lower by over 0.02 eV.", "method": {"r²SCAN+rVV10": "Plane-wave PAW in the DFT code, with a cutoff of 570 eV (the middle of a smooth one), 2 × 2 k-points centred on Γ, Gaussian smearing of 0.01 eV extrapolated to zero, and a dipole correction. Spin is collinear, with a free moment. Each site and saddle is converged to 0.03 eV/Å on DFT's own forces, and each saddle's DFT curvature along its path is negative or nearly zero, unless a doubt says otherwise. Forces had an SCF tolerance of 1e-6 eV an atom, which is looser than the default. Each energy had the default, and the program's search for lower electronic states.", "rev-vdW-DF2": "Converged in the same way in the same cell, with a cutoff of 510 eV. r²SCAN+rVV10's points didn't give its barriers, so it had a search of its own, from those paths.", "PBEsol": "Converged in the same way in the same cell, with a cutoff of 510 eV. r²SCAN+rVV10's points didn't give its barriers, so it had a search of its own, from those paths.", "HSE06+D3(BJ)": "Single points on r²SCAN+rVV10's structures, at 510 eV, with the search for lower electronic states. D3 has its published weights, under which its coefficients can jump along a path, so the barriers are HSE06's without it. Only each route's highest saddle was repeated.", "search": "The learned potential PET-OMat-S v1.0.0, corrected to this case's 152 r²SCAN+rVV10 points, proposed the structures. From 18 unlike places it found 8 sites and traced 12 paths between sites. Exchange with the surface's atoms isn't covered. Every energy here is DFT's, but which sites a saddle joins, and the stability of each point in other directions, rest on that corrected potential. Routes that stop at a minimum beneath the surface weren't sought.", "left_out": "The energies have no zero-point or thermal part, and no spin–orbit coupling. The cell is neutral, and the surface has no defects but those named."}, "known_errors": ["Against 87 measured barriers on flat faces, mostly of metals, r²SCAN+rVV10's median error is 26% (0.08 eV), more often too high than too low, which misses our mark of 20%. Between cases that share an adatom or a substrate and differ by over 0.1 eV, it has the right order in 169 of 186 pairs, with a mean error of 47% of the mean difference. The measurements have errors too, and those of different laboratories sometimes differ severalfold. Only 9 of them aren't on metals (Ge(001), Si(001), TiO2(110), graphene), and there the median error is 31% (0.09 eV), or 26% in PBEsol.", "Against 26 measured adsorption energies of metal atoms, nearly all on metals, r²SCAN+rVV10's median error is 26% (0.53 eV; always guessing the measured median gives 15%), and it binds too strongly in 21. That misses our mark of 10%.", "A harder search from other starts, begun on another potential, was made for 19 random cases of this sort (4 slower ones, on the less symmetric faces above all, had not ended, and may do worse). It changed 1 of 18 barriers by over 0.03 eV (+0.12 eV), and 3 more had a value in only one of the searches. Rearranged structures are only met by chance, and it met one over 0.1 eV below the usual search's lowest in 4 of those cases. In one its lowest site was 0.1 eV (3%) lower.", "Thicker or wider slabs of this sort weren't tried with an adatom."], "meanings": "An adsorption energy is from the clean slab and the free atom, and is negative where the atom binds. A barrier for hopping is the highest saddle on the lowest route that was found from the adatom's lowest site to a copy of it, less that site's energy. A structure counts as rearranged, and not as a site, if an atom of the slab has left its place, or if the adatom lies over 2 Å below where it would touch the slab from above (by covalent radii).", "doubts": ["Some of these results are doubtful; see the notes after them."], "energies_eV": {"barrier for hopping, in the easiest direction": {"r²SCAN+rVV10": 0.134, "rev-vdW-DF2": 0.073, "PBEsol": 0.094, "HSE06": 0.092}, "barrier for hopping, in any other direction": {"r²SCAN+rVV10": 0.154, "rev-vdW-DF2": 0.088, "PBEsol": 0.101, "HSE06": 0.093}, "adsorption energy": {"r²SCAN+rVV10": -0.339, "rev-vdW-DF2": -0.207, "PBEsol": -0.204, "HSE06+D3(BJ)": -0.193}}, "agreement_between_methods": ["The barrier for hopping spans 0.061 eV among these 4 methods, or 62% of their mean size.", "The adsorption energy spans 0.146 eV among these 4 methods, or 62% of their mean size.", "They agree on the sign of each energy that more than one of them gives."], "rates_per_second": {"about": "At 25, 100, 250 and 400 °C, for crossing one copy of that saddle from the site that its barrier counts from, by transition-state theory with no tunnelling or recrossing. Every method takes r²SCAN+rVV10's prefactors, which treat the adatom alone, on a held slab, as a quantum harmonic oscillator. The prefactors haven't been checked against measurements, and an error of 0.1 eV in a barrier changes a rate 49-fold at 25 °C and 5.6-fold at 400 °C.", "hopping, in the easiest direction": {"prefactor": "3.2e12, 3.2e12, 3.2e12, 3.2e12 (from vibrations of 0.8, 1.2 and 3.1 THz at the site, and 0.6 and 1.5 THz across the saddle)", "note": "The barrier is under 3 kT from 25 °C in rev-vdW-DF2, and from 100 °C in PBEsol and HSE06, and from 250 °C in r²SCAN+rVV10. The motion is then no longer by separate hops, and the rate is only a scale.", "r²SCAN+rVV10": "1.7e10, 4.9e10, 1.6e11, 3.1e11", "rev-vdW-DF2": "1.9e11, 3.3e11, 6.3e11, 9.0e11", "PBEsol": "8.2e10, 1.7e11, 3.9e11, 6.2e11", "HSE06": "8.8e10, 1.8e11, 4.1e11, 6.5e11", "fastest_over_slowest": "11, 6.7, 3.9, 2.9"}, "hopping, in any other direction": {"prefactor": "3.7e12, 3.7e12, 3.7e12, 3.7e12 (from vibrations of 0.8, 1.2 and 3.1 THz at the site, and 0.6 and 1.4 THz across the saddle)", "note": "The barrier is under 3 kT from 100 °C in rev-vdW-DF2 and HSE06, and from 250 °C in PBEsol, and from 400 °C in r²SCAN+rVV10. The motion is then no longer by separate hops, and the rate is only a scale.", "r²SCAN+rVV10": "9.3e9, 3.1e10, 1.2e11, 2.6e11", "rev-vdW-DF2": "1.2e11, 2.4e11, 5.3e11, 8.1e11", "PBEsol": "7.3e10, 1.6e11, 3.9e11, 6.5e11", "HSE06": "1.0e11, 2.1e11, 4.7e11, 7.4e11", "fastest_over_slowest": "13, 7.8, 4.3, 3.1"}}, "routes_in_r²SCAN+rVV10": {"barrier for hopping, in the easiest direction": "On the corrected potential the route has 3 moves, of 3.2, 1.3 and 1.2 Å, and advances by (0.9, -4.8) Å.", "barrier for hopping, in any other direction": "On the corrected potential the route has 2 moves, of 3.2 and 3.1 Å, and advances by (-4.6, 1.6) Å."}, "sites_and_saddles_in_r²SCAN+rVV10": {"lowest site": {"nearest_neighbours_A": "1 O at 2.18", "height_over_the_clean_slab's_outermost_atom_A": 2.12, "most_displaced_atom_of_the_slab": "Si, by 0.02 Å", "adatom's_Bader_charge_e": 0.05, "adatom's_Hirshfeld_moment_muB": 2.9, "cell's_moment_muB": 3.0, "highest_filled_and_lowest_empty_level_at_the_sampled_k_points_from_the_vacuum_eV": {"r²SCAN+rVV10": [-4.31, -2.87], "HSE06+D3(BJ)": [-4.69, -2.5]}, "atoms_around_the_adatom_A": "Co 0.00 0.00 0.00; O 0.08 -0.55 -2.11; Si 1.56 -0.84 -2.75; Si -1.20 -1.33 -2.77; O -2.54 -0.66 -2.20; O 2.58 0.32 -2.35; O 1.15 2.52 -2.20; O -2.02 1.91 -2.35; O 2.07 -2.26 -2.20; O -1.10 -2.87 -2.35; Si 2.50 1.88 -2.76; Si -3.06 0.76 -2.75"}, "saddle of the hop in the easiest direction": {"energy_over_the_lowest_site_eV": 0.134, "nearest_neighbours_A": "1 O at 2.53, 1 O at 2.90, 1 O at 3.05, 1 Si at 3.24, 1 Si at 3.29", "height_over_the_clean_slab's_outermost_atom_A": 2.21, "most_displaced_atom_of_the_slab": "O, by 0.04 Å", "adatom's_Bader_charge_e": 0.06, "adatom's_Hirshfeld_moment_muB": 2.89, "cell's_moment_muB": 3.0, "highest_filled_and_lowest_empty_level_at_the_sampled_k_points_from_the_vacuum_eV": {"r²SCAN+rVV10": [-4.01, -2.99], "HSE06+D3(BJ)": [-4.52, -2.56]}, "adatom's_rough_share_of_the_motion_along_the_path": 0.99, "atoms_around_the_adatom_A": "Co 0.00 0.00 0.00; O -0.27 1.22 -2.20; O 1.70 -0.45 -2.30; O -1.46 -1.07 -2.46; Si 1.19 0.97 -2.85; Si -1.56 0.49 -2.86; O -2.90 1.15 -2.30; O 2.22 2.13 -2.45"}, "saddle of the hop in another direction": {"energy_over_the_lowest_site_eV": 0.154, "nearest_neighbours_A": "1 O at 2.55, 1 O at 2.88, 1 Si at 3.18, 1 O at 3.29, 1 Si at 3.38", "height_over_the_clean_slab's_outermost_atom_A": 2.28, "most_displaced_atom_of_the_slab": "O, by 0.02 Å", "adatom's_Bader_charge_e": 0.06, "adatom's_Hirshfeld_moment_muB": 2.89, "cell's_moment_muB": 3.0, "highest_filled_and_lowest_empty_level_at_the_sampled_k_points_from_the_vacuum_eV": {"r²SCAN+rVV10": [-4.03, -3.04], "HSE06+D3(BJ)": [-4.57, -2.6]}, "adatom's_rough_share_of_the_motion_along_the_path": 0.91, "atoms_around_the_adatom_A": "Co 0.00 0.00 0.00; O -0.88 -0.47 -2.34; O 1.71 -0.38 -2.28; Si 0.45 -1.15 -2.93; O -0.39 2.09 -2.51; Si -1.43 0.94 -2.91; O 0.53 -2.70 -2.52; O -2.88 1.22 -2.28"}, "other site 1": {"energy_over_the_lowest_site_eV": 0.03, "nearest_neighbours_A": "1 O at 2.23, 1 Si at 3.27, 1 Si at 3.28", "height_over_the_clean_slab's_outermost_atom_A": 2.07, "most_displaced_atom_of_the_slab": "Si, by 0.02 Å", "adatom's_Bader_charge_e": 0.06, "adatom's_Hirshfeld_moment_muB": 2.9, "cell's_moment_muB": 3.0, "highest_filled_and_lowest_empty_level_at_the_sampled_k_points_from_the_vacuum_eV": {"r²SCAN+rVV10": [-4.26, -2.89]}, "atoms_around_the_adatom_A": "Co 0.00 0.00 0.00; O 0.45 0.41 -2.14; Si 1.82 -0.25 -2.71; Si -0.08 1.85 -2.71; O -1.53 2.12 -2.08; O -0.60 -2.66 -2.08; O 1.89 -1.80 -2.31; O -2.72 -0.20 -2.31; O 3.07 0.52 -2.07; O 0.97 2.99 -2.31; Si 0.85 -2.96 -2.70; Si -2.81 1.36 -2.72"}, "other site 2": {"energy_over_the_lowest_site_eV": 0.031, "nearest_neighbours_A": "1 O at 2.49, 1 O at 2.60, 1 O at 2.86, 1 O at 3.48, 1 Si at 3.56, 1 O at 3.57, 1 O at 3.60, 1 Si at 3.62, 1 Si at 3.64", "height_over_the_clean_slab's_outermost_atom_A": 1.77, "most_displaced_atom_of_the_slab": "O, by 0.04 Å", "adatom's_Bader_charge_e": 0.08, "adatom's_Hirshfeld_moment_muB": 2.85, "cell's_moment_muB": 3.0, "highest_filled_and_lowest_empty_level_at_the_sampled_k_points_from_the_vacuum_eV": {"r²SCAN+rVV10": [-3.73, -2.85]}, "atoms_around_the_adatom_A": "Co 0.00 0.00 0.00; O 0.19 -1.71 -1.80; O 1.24 1.32 -1.87; O -1.90 0.72 -2.01; O 2.69 -0.87 -2.03; Si 1.66 -2.02 -2.41; O -2.43 -1.85 -1.86; O -0.73 3.04 -1.78; Si 2.60 0.69 -2.43; Si -1.08 -2.50 -2.42; Si 0.73 2.76 -2.41; Si -2.96 -0.43 -2.40; Si -1.99 2.28 -2.41"}}, "in_the_other_searches": {"rev-vdW-DF2": {"lowest site": {"nearest_neighbours_A": "1 O at 2.33, 1 Si at 3.41, 1 Si at 3.43", "size_of_the_adatom's_moment_muB": 2.89}, "saddle of the easiest hop": {"nearest_neighbours_A": "1 O at 2.89, 1 O at 3.47, 1 O at 3.63, 1 Si at 3.67, 1 Si at 3.74", "size_of_the_adatom's_moment_muB": 2.92}}, "PBEsol": {"lowest site": {"nearest_neighbours_A": "1 O at 2.16", "size_of_the_adatom's_moment_muB": 2.88}, "saddle of the easiest hop": {"nearest_neighbours_A": "1 O at 2.36, 1 Si at 2.60", "size_of_the_adatom's_moment_muB": 2.83}}}, "clean_surface": {"band_edges_on_a_Γ_centred_3x3_mesh_from_the_vacuum_eV": {"r²SCAN+rVV10": [-8.75, -2.25], "HSE06+D3(BJ)": [-9.68, -1.99]}, "the_same_at_the_k_points_of_the_adatom's_runs,_which_can_miss_the_edges": {"r²SCAN+rVV10": [-8.75, -2.25], "HSE06+D3(BJ)": [-9.68, -1.99]}}, "free_atom": {"moment_muB": {"r²SCAN+rVV10": 3.0, "rev-vdW-DF2": 3.0, "PBEsol": 3.0, "HSE06+D3(BJ)": 3.0}}, "notes_on_the_results": {"doubts": ["The search in rev-vdW-DF2 ended with a site or path that DFT hadn't converged and that might change a barrier.", "r²SCAN+rVV10 converged on a lower saddle than the one given, which the search's last paths don't include, so it may have missed a lower route.", "PBEsol converged on a lower saddle than the one given, which the search's last paths don't include, so it may have missed a lower route.", "At the saddle of the hop in another direction the curvature along the estimated path is +0.38 eV/Å² in r²SCAN+rVV10 and +0.31 eV/Å² in rev-vdW-DF2, so it may be a shallow dip beside a slightly higher saddle."]}, "run_times": ["r²SCAN+rVV10 relaxation of a clean slab (126 atoms): 133 s on 16 vCPUs (AMD EPYC).", "search for sites and paths on the learned potential PET-OMat-S v1.0.0 (127 atoms): 994 s on 8 vCPUs (AMD EPYC).", "r²SCAN+rVV10 single points that steer the search in the DFT code, 38 runs (127 atoms): 222 to 1,861 s each on 16 vCPUs (AMD EPYC).", "search for sites and paths on the learned potential PET-OMat-S v1.0.0, corrected to the DFT points so far, 10 runs (127 atoms): 489 to 4,195 s each on 8 vCPUs (AMD EPYC, Intel Xeon).", "r²SCAN+rVV10 points that settle a minimum, and its search for lower states, in the DFT code, 4 runs (127 atoms): 704 to 2,196 s each on 16 vCPUs (AMD EPYC).", "r²SCAN+rVV10 points that settle a saddle, and its search for lower states, in the DFT code, 10 runs (127 atoms): 492 to 2,150 s each on 16 vCPUs (AMD EPYC).", "r²SCAN+rVV10 single point of a clean slab, with the search for lower states, in the DFT code (126 atoms): 94 s on 16 vCPUs (AMD EPYC).", "r²SCAN+rVV10 states of a free atom in the DFT code (1 atoms): 275 s on 8 vCPUs (AMD EPYC).", "r²SCAN+rVV10 single point of a clean slab, for its band edges, in the DFT code (126 atoms): 9 s on one H200.", "r²SCAN+rVV10 single points for the adatom's vibrations in the DFT code, 3 runs (127 atoms): 891 to 1,136 s each on 16 vCPUs (AMD EPYC, Intel Xeon).", "rev-vdW-DF2 relaxation of a clean slab, 2 runs (126 atoms): 51 to 111 s each on 16 vCPUs (AMD EPYC).", "rev-vdW-DF2 single point of a clean slab, with the search for lower states, in the DFT code (126 atoms): 117 s on 16 vCPUs (AMD EPYC).", "rev-vdW-DF2 states of a free atom in the DFT code (1 atoms): 67 s on 8 vCPUs (AMD EPYC).", "rev-vdW-DF2 points that settle a minimum, and its search for lower states, in the DFT code, 3 runs (127 atoms): 792 to 1,598 s each on 16 vCPUs (AMD EPYC).", "rev-vdW-DF2 points that settle a saddle, and its search for lower states, in the DFT code, 42 runs (127 atoms): 424 to 13,285 s each on 16 vCPUs (AMD EPYC, Intel Xeon, Intel Xeon 6975P-C, Intel Xeon Platinum 8259CL).", "rev-vdW-DF2 single points that steer the search in the DFT code, 28 runs (127 atoms): 188 to 1,289 s each on 16 vCPUs (AMD EPYC, Intel Xeon, Intel Xeon 6975P-C).", "search for sites and paths on the learned potential PET-OMat-S v1.0.0, corrected to the DFT points so far, 27 runs (127 atoms): 395 to 3,748 s each on 16 vCPUs (AMD EPYC, Intel Xeon).", "rev-vdW-DF2 points that settle a minimum, and its search for lower states, in the DFT code, 7 runs (127 atoms): 57 to 167 s each on one H100.", "rev-vdW-DF2 points that settle a saddle, and its search for lower states, in the DFT code, 8 runs (127 atoms): 65 to 298 s each on one H100.", "PBEsol relaxation of a clean slab, 2 runs (126 atoms): 35 to 86 s each on 16 vCPUs (AMD EPYC).", "PBEsol single point of a clean slab, with the search for lower states, in the DFT code (126 atoms): 106 s on 16 vCPUs (AMD EPYC).", "PBEsol states of a free atom in the DFT code (1 atoms): 52 s on 8 vCPUs (AMD EPYC).", "PBEsol points that settle a minimum, and its search for lower states, in the DFT code, 4 runs (127 atoms): 283 to 980 s each on 16 vCPUs (AMD EPYC).", "PBEsol points that settle a saddle, and its search for lower states, in the DFT code, 13 runs (127 atoms): 378 to 4,848 s each on 16 vCPUs (AMD EPYC).", "PBEsol single points that steer the search in the DFT code, 28 runs (127 atoms): 139 to 1,507 s each on 16 vCPUs (AMD EPYC).", "PBEsol points that settle a saddle, and its search for lower states, in the DFT code (127 atoms): 183 s on one H100.", "HSE06+D3(BJ) single point of a clean slab, with the search for lower states, in the DFT code (126 atoms): 33 s on one H200.", "HSE06+D3(BJ) states of a free atom in the DFT code (1 atoms): 136 s on 8 vCPUs (AMD EPYC).", "HSE06+D3(BJ) single point of a clean slab, for its band edges, in the DFT code (126 atoms): 13 s on one H100.", "HSE06+D3(BJ) single points, with the search for lower states, in the DFT code (127 atoms): 299 s on one H200.", "r²SCAN+rVV10 points that settle a saddle, and its search for lower states, in the DFT code (127 atoms): 86 s on one H100."]}